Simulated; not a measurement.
{"formula": "MnPtSe4", "space_group": "C2/m", "property": "magnetic moments under pressure", "method": {"name": "r²SCAN+rVV10, from cells of slightly less and more volume with the shape and atoms relaxed, at 0 K", "program": "dft", "known_error": "In our tests of r²SCAN on three strongly magnetic metals, the net moment's fall with pressure was within 12% of the measured one in two of them, but three times too small in YFe₂, and in 29 crystals whose d ln m/d ln V was 1 or more, another meta-GGA found no magnetic order in half, and typically differed by a factor of two in the rest."}, "notes": ["Its molecules, chains or layers are only weakly bound to one another, so the modulus, and any slope per GPa, is rough.", "The values leave out spin–orbit coupling.", "The remaining notes are on the crystal's structure and ground state.", "Without a U, r²SCAN+rVV10 can turn an insulating sulfide or selenide with moments into a metal, as r²SCAN did GaV₄S₈ in our tests, though most such metals had no gap in HSE06 either.", "r²SCAN+rVV10 can give a metal moments that are too large, or that the real one lacks, and can choose the wrong order."], "values": {"log_moment_slope_with_log_volume": 0.02, "hydrostatic_bulk_modulus_GPa": 24.8}, "structure": {"cell": {"a": 12.758, "b": 3.653, "c": 6.301, "beta": 119.75}, "sites": [["Mn", "2a", 0, 0, 0], ["Pt", "2d", 0, 0.5, 0.5], ["Se", "4i", 0.1217, 0, 0.4539], ["Se", "4i", 0.3768, 0, 0.0399]], "relaxed_in": "r²SCAN+rVV10", "starting_structure": "a calculated one from the Alexandria database"}, "ground_state": {"method": "r²SCAN+rVV10", "program": "dft", "energy_above_hull_meV_per_atom": 26, "magnetic_order": "antiferromagnetic"}, "notes_on_the_results": {"notes": ["With 2% less and more volume (steps of 0.02 in ln V), and the shape and atoms relaxed, in the same magnetic order, the pressure changes by +0.57 and −0.42 GPa, which is a bulk modulus of 24.8 GPa. Each 1% of volume changes a by 0.72%, b by 0.00% and c by −0.03%, and the angles too.", "The integral of the spin density's size, which is 0.72 μB per atom, changes by −0.09% when squeezed and by −0.01% when stretched, so d ln m/d ln V is 0.02."]}, "run_times": {"this_property": ["r²SCAN+rVV10 relaxation in a fixed cell, 9 runs (12 atoms, 384 k-points, spin-polarised): from 43 s (3 steps) to 74 s (4 steps) on 16 vCPUs (AMD EPYC), summing to 8.0 min."]}}